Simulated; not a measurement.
{"formula": "Li6Ge2O7", "space_group": "P2_1/c", "property": "refractive index and optical absorption", "method": {"name": "r²SCAN by independent particles, moved to HSE06's gap, without excitons, local fields, phonons or spin–orbit coupling", "program": "dft", "known_error": "In our tests on 54 crystals with direct gaps over 1.2 eV, it missed the refractive index measured below the gap by 3% on average, while Abbe numbers were about a quarter too high, and absorption near the edge was often only half the measured."}, "notes": ["The remaining notes are on the crystal's structure and ground state.", "The gap in r²SCAN is typically 20 to 30% too narrow, by our tests."], "values": {"refractive_index_at_long_wavelengths": 1.66, "electronic_permittivity": 2.75, "refractive_index_at_589_nm": 1.68, "refractive_index_at_589_nm_by_polarisation": {"at 39° from c": 1.67, "at 11° from a": 1.68, "along b": 1.68}, "birefringence_at_long_wavelengths": 0.01, "birefringence_at_589_nm": 0.011, "abbe_number": 54, "onset_of_direct_absorption_at_1_per_μm_eV": 5.99, "onset_above_band_gap_eV": 0.08, "onset_of_direct_absorption_at_10_per_μm_eV": 6.53, "direct_absorption_at_589_nm_per_μm": 0, "efficiency_of_an_ideal_solar_cell_0.5_μm_thick_by_direct_absorption_percent": 0.0}, "structure": {"cell": {"a": 8.054, "b": 5.271, "c": 15.931, "beta": 117.36}, "sites": [["Li", "4e", 0.0079, 0.1936, 0.4568], ["Li", "4e", 0.1267, 0.6677, 0.257], ["Li", "4e", 0.1764, 0.0138, 0.3788], ["Li", "4e", 0.2604, 0.6471, 0.4844], ["Li", "4e", 0.3451, 0.1292, 0.8842], ["Li", "4e", 0.3987, 0.7121, 0.195], ["Ge", "4e", 0.1568, 0.1712, 0.1696], ["Ge", "4e", 0.44, 0.1488, 0.5871], ["O", "4e", 0.0198, 0.6773, 0.9288], ["O", "4e", 0.1291, 0.2285, 0.7675], ["O", "4e", 0.1609, 0.6564, 0.6605], ["O", "4e", 0.2671, 0.2219, 0.9825], ["O", "4e", 0.3362, 0.7311, 0.3802], ["O", "4e", 0.3826, 0.2115, 0.6845], ["O", "4e", 0.4431, 0.6802, 0.0894]], "relaxed_in": "r²SCAN", "starting_structure": "a calculated one from the Materials Project"}, "ground_state": {"method": "r²SCAN", "program": "dft", "energy_above_hull_meV_per_atom": 6, "magnetic_order": "none"}, "notes_on_the_results": {"notes": ["Every transition is moved up by 1.17 eV, which makes the least direct gap 5.91 eV, as in HSE06. That is also its band gap.", "The transition across r²SCAN's least direct gap, at Γ, is forbidden or nearly so: its Kane energy 2|p|²/m is under 0.01 eV. The first transition at that point whose mean Kane energy is 1 eV or more lies 0.05 eV higher.", "Some polarisation reaches 1 per μm at 5.95 eV, and at 6.20 eV all of them do, a spread of 0.25 eV. The first polarisation lies at 22° from a and the last along b, 90° apart.", "Up to 13 eV, the mean ε₂, smoothed by 0.1 eV, has a peak of 2.3 at 8.7 eV.", "The onsets share the error of HSE06's gap. In our tests on crystals other than halides to which it gave 4 to 6 eV, HSE06 missed 14 measured band gaps by 0.4 eV on average, nearly always too narrow, and 28 edges of absorption by as much, either way."]}, "run_times": {"this_property": ["HSE06 single point with band energies (60 atoms, 12 k-points, bands at 6 k-points): 54 s on 16 vCPUs (AMD EPYC).", "r²SCAN single point with independent-particle optics (60 atoms, 30 k-points, 321 bands, k·p interpolation between the k-points): 58 s on 16 vCPUs (AMD EPYC).", "r²SCAN single point with independent-particle optics (60 atoms, 30 k-points, 1 k-point for the optics, 98 empty bands): 25 s on 16 vCPUs (AMD EPYC).", "Together these used 37 vCPU-minutes."]}}